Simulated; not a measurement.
{"formula": "CaLa3Sn12", "space_group": "P4/mmm", "property": "optical response and colour of a metal", "method": {"name": "r²SCAN", "program": "dft", "known_error": "In our tests on 21 metals, its reflectance near 633 nm missed the measured one by 4 percentage points in the median, but by 19 to 28 in copper, TiN and AuAl₂, and in an earlier test by 38 in VN."}, "notes": ["The spectrum is that of independent particles, without local fields or spin–orbit coupling. The free electrons' damping isn't calculated, but taken as 0.1 eV. The transitions between bands are smeared by 0.1 eV, and their lifetimes, which would smooth peaks and dips, are left out.", "A reflectance is a flat surface's at normal incidence, and the colour is that of its mirror reflection in daylight. They and ε are means over polarisations. The film is free-standing and has that mean ε, and the sunlight is AM1.5G. The sphere is far smaller than the wavelength, and a value for a range is a mean over photon energy.", "r²SCAN misplaces the f levels of La, so the transitions from or to them are unreliable.", "The lowest plasmon is taken as the first energy at which ε₁ rises through zero with an ε₂ under 2, or under 5 if that zero is sharp. The strongest peak of energy loss can lie far higher. Over 8 eV ε₁ often grazes zero, so the plasmon can be many eV wide, and another zero could have counted. Its energy hasn't been tested against measurement.", "The remaining notes are on the crystal's structure and ground state.", "r²SCAN puts grey tin, the reference for Sn, about 0.1 eV per atom too far below white tin, the metal (against the real difference in Mehl et al., arXiv:2010.07168). So a metal's formation energy can be about 0.1 eV too high for each Sn atom, as our fit to measured intermetallics also finds, with a wide scatter. That changes its energy above the hull only where elemental Sn is a competing phase."], "structure": {"cell": {"a": 4.782, "c": 19.159}, "sites": [["Ca", "1a", 0, 0, 0], ["La", "1b", 0, 0, 0.5], ["La", "2g", 0, 0, 0.2498], ["Sn", "1c", 0.5, 0.5, 0], ["Sn", "1d", 0.5, 0.5, 0.5], ["Sn", "2h", 0.5, 0.5, 0.2478], ["Sn", "4i", 0, 0.5, 0.1216], ["Sn", "4i", 0, 0.5, 0.3741]], "relaxed_in": "r²SCAN", "starting_structure": "a calculated one from the Alexandria database"}, "values": {"unscreened_plasma_energy_of_free_electrons_eV": 6.15, "polarisation_of_plasmon_and_onset": "none, as they are those of the mean ε", "lowest_plasmon_eV": 13.39, "interband_onset_eV": null, "reflectance_percent": {"450 nm": 68, "550 nm": 73, "633 nm": 75, "650 nm": 76}, "permittivity_at_633_nm": {"ε1": -20, "ε2": 21}, "interband_ε2": {"0.5 eV": 77, "0.75 eV": 59, "1 eV": 63, "1.25 eV": 44, "1.5 eV": 33, "2 eV": 20, "3 eV": 10, "5 eV": 6.0}, "plasmonic_quality_−ε1/ε2_at_633_nm": 0.95, "colour_CIELAB": {"L*": 89, "a*": 0, "b*": 4, "C*": 4}, "sunlight_absorbed_by_an_opaque_piece_percent": 24, "daylight_through_a_10_nm_film_percent": 20, "width_of_hyperbolic_range_eV": 0.0, "absorption_of_a_small_sphere_in_water_um2_per_um3": {"400 to 700 nm": 13, "700 to 1350 nm": 2.4}, "mean_interband_ε2_from_800_to_2500_nm": 53}, "ground_state": {"method": "r²SCAN", "program": "dft", "energy_above_hull_meV_per_atom": 15, "magnetic_order": "none"}, "notes_on_the_results": {"notes": ["The free electrons' plasma energy is 6.15 eV (6.1 across c and 6.2 along c). With the transitions between bands, the lowest plasmon lies at 13.39 eV, where the mean ε₁ rises through zero and ε₂, with the free electrons' part, is 0.22.", "The mean ε₂ of the transitions between bands is already over 1 at 0.3 eV, the lowest energy that is looked at, so no onset is given. A clear window, in which it stays under 1 just above the plasmon, is looked for only where the plasmon lies under 5 eV.", "The absorption of a small sphere of it in water has no strong, clear peak between 0.5 and 5 eV, but rises to 89 μm² per μm³ by 5 eV. The sphere's plasmon needs ε₁ near −3.5 and a small ε₂."]}, "run_times": {"this_property": ["r²SCAN single point with independent-particle optics (16 atoms, 243 k-points, 269 bands, k·p interpolation between the k-points): 91 s on 16 vCPUs (AMD EPYC)."]}}